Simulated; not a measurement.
{"formula": "MnHf3Se8", "space_group": "R-3m", "property": "one free layer's structure and bands, and the energy to peel it off the crystal", "method": {"name": "r²SCAN+rVV10", "program": "dft", "known_error": "Layers with moments or a Hubbard U are all but untested against measurement, and in our tests of r²SCAN+rVV10 on others its exfoliation energies lay within the wide scatter of measurements for three crystals and 35% under the one measurement for a fourth, and of gapless layers only graphene has been compared, whose work function it put 0.3 eV too low."}, "notes": ["The layer's values leave out spin–orbit coupling.", "The free layer keeps the order of spins that it has within the crystal, and no other was tried.", "r²SCAN can give a metal moments that the real one lacks, so the layer's may be false, and so may the bands that it has with them.", "The shortest contact between the crystal's layers is Se–Se.", "The layer was relaxed with about 14 Å of vacuum between its images, keeping its symmetry, and wasn't tested for distortions or unstable vibrations. Its cell is converged to about 0.3% by its stress, with any steps made between relaxations in fixed cells.", "The space group and the ground state are the bulk crystal's, as are the sizes of the errors in the later notes, though their warnings about the method hold for the layer too.", "The remaining notes are on the crystal's structure and ground state.", "Without a U, r²SCAN+rVV10 can turn an insulating sulfide or selenide with moments into a metal, as r²SCAN did GaV₄S₈ in our tests, though most such metals had no gap in HSE06 either.", "r²SCAN+rVV10 can give a metal moments that are too large, or that the real one lacks, and can choose the wrong order."], "caution": "Some of these results are doubtful; see the notes after them.", "structure": {"free_layer": {"layer_group_in_its_standard_setting": "p-3m1", "cell": {"a": 7.388, "b": 7.388, "gamma": 120.0}, "columns": ["element", "x", "y", "height_Å", "moment_within_its_sphere_μB"], "atoms": [["Mn", 0.0, 0.0, 0.0, 3.35], ["Hf", 0.0, 0.5, 0.0, 0.01], ["Hf", 0.5, 0.0, 0.0, 0.01], ["Hf", 0.5, 0.5, 0.0, 0.01], ["Se", 0.3333, 0.6667, -1.58, 0.0], ["Se", 0.3185, 0.1593, -1.526, -0.06], ["Se", 0.8407, 0.1593, -1.526, -0.06], ["Se", 0.8407, 0.6815, -1.526, -0.06], ["Se", 0.1593, 0.3185, 1.526, -0.06], ["Se", 0.1593, 0.8407, 1.526, -0.06], ["Se", 0.6815, 0.8407, 1.526, -0.06], ["Se", 0.6667, 0.3333, 1.58, 0.0]], "relaxed_in": "r²SCAN+rVV10"}, "bulk_crystal": {"cell": {"a": 7.388, "c": 18.908}, "sites": [["Mn", "3a", 0, 0, 0], ["Hf", "9e", 0.5, 0, 0], ["Se", "6c", 0, 0, 0.25], ["Se", "18h", 0.1597, 0.8403, 0.081]], "relaxed_in": "r²SCAN+rVV10", "starting_structure": "a calculated one from the Alexandria database"}}, "values": {"exfoliation_energy_meV_per_Å2": 17.6, "exfoliation_energy_meV_per_atom": 69, "exfoliation_energy_from_a_better_stacking_meV_per_Å2": 19.3, "layer_band_gap_eV": 0.0, "layer_states_at_fermi_level_per_eV_per_atom": 0.16, "layer_band_overlap_eV": 0.16, "layer_work_function_eV": 5.78, "layer_magnetic_order": "ferromagnetic", "layer_net_moment_μB_per_formula_unit": 3.06, "layer_thickness_between_outermost_nuclei_Å": 3.16, "layer_strain_when_freed_percent": 0.0, "layer_spacing_in_the_crystal_Å": 6.3, "shortest_contact_between_layers_Å": 3.79}, "ground_state": {"method": "r²SCAN+rVV10", "program": "dft", "energy_above_hull_meV_per_atom": 50, "magnetic_order": "ferromagnetic"}, "notes_on_the_results": {"notes": ["By an estimate from runs of rigid layers, the crystal would gain 1.7 meV/Å² by sliding its layers to another stacking.", "The layer's bands overlap only slightly, and the method makes gaps too narrow, so the real layer may have one.", "The remaining notes are on the crystal's structure and ground state.", "The crystal's relaxation began in space group C2/m with 12 atoms in the primitive cell, and ended within 0.03 Å of the higher symmetry of space group R-3m."]}, "run_times": {"this_property": ["r²SCAN+rVV10 single point, 10 runs (12 atoms, spin-polarised): from 12 s (64 k-points, cell with vacuum) to 1.7 min (704 k-points) on 16 vCPUs (AMD EPYC), summing to 9.4 min.", "r²SCAN+rVV10 relaxation in a fixed cell, 2 runs (12 atoms, 64 k-points, spin-polarised, cell with vacuum, 4 steps): 19 to 35 s each on 16 vCPUs (AMD EPYC).", "r²SCAN+rVV10 single point with band energies, 4 runs (12 atoms, 64 k-points, spin-polarised, cell with vacuum): from 16 s (bands at 3 k-points) to 48 s (bands at 46 k-points) on 16 vCPUs (AMD EPYC), summing to 2.3 min.", "Together these used 3.4 vCPU-hours."]}}